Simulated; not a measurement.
{"formula": "NiSiO3", "space_group": "C2/c", "property": "Raman spectrum", "method": {"name": "harmonic modes at Γ, from force constants by displacements in r²SCAN+U, and Raman tensors by perturbation theory in PBEsol, with Placzek's formula for a powder's areas at 532 nm and 300 K, off resonance", "program": "The DFT code, with our own scripts for the modes, their symmetries and their areas", "known_error": "In our tests on 11 magnets with a gap, ten of them with a U, half of 62 measured Raman lines were met within 1.2%, and nine in ten within 3.8%."}, "notes": ["Strongest means of largest area. Widths aren't calculated, and a narrow line may stand taller.", "At third order the DFT code takes a magnet only in a GGA without a U, whose gap is usually far too narrow, and the response may then be several times too large. So the lines' areas, the permittivity and any longitudinal frequency are unsettled, and nothing that rests on them counts as a value.", "Only a few kinds of bond are examined in naming a mode's motion, so it may also stretch others.", "Scattering by magnons is left out.", "The remaining notes are on the crystal's structure and ground state.", "In our tests on oxides of divalent Mn or Ni, the gap in r²SCAN with a U was mostly too narrow, by up to 1.8 eV.", "r²SCAN+U can choose the wrong magnetic order, or give one to a crystal that really has none."], "caution": "Some of these results are doubtful; see the notes after them.", "structure": {"cell": {"a": 10.001, "b": 8.779, "c": 5.296, "beta": 112.58}, "sites": [["Ni", "4e", 0, 0.0949, 0.25], ["Ni", "4e", 0, 0.7449, 0.25], ["Si", "8f", 0.2063, 0.4099, 0.2017], ["O", "8f", 0.1177, 0.0913, 0.6648], ["O", "8f", 0.123, 0.2506, 0.1537], ["O", "8f", 0.1512, 0.475, 0.8856]], "relaxed_in": "r²SCAN+U (U = 2.4 eV on Ni)", "starting_structure": "a calculated one from the Open Quantum Materials Database"}, "values": {"lines_allowed_by_symmetry": 30, "strongest_line_cm-1": null, "strongest_line_percent_of_area": null, "strongest_line_efficiency_1e-9_per_cm_per_sr": null, "total_efficiency_1e-9_per_cm_per_sr": null, "lines": [{"frequency_cm-1": 93, "symmetry": "Ag", "area_percent_of_strongest": null, "kinetic_energy_and_motion": "O 76%, Si 19%"}, {"frequency_cm-1": 135, "symmetry": "Bg", "area_percent_of_strongest": null, "kinetic_energy_and_motion": "Ni 49%, O 30%, Si 21%"}, {"frequency_cm-1": 145, "symmetry": "Bg", "area_percent_of_strongest": null, "kinetic_energy_and_motion": "O 54%, Ni 41%"}, {"frequency_cm-1": 158, "symmetry": "Ag", "area_percent_of_strongest": null, "kinetic_energy_and_motion": "Ni 75%"}, {"frequency_cm-1": 160, "symmetry": "Bg", "area_percent_of_strongest": null, "kinetic_energy_and_motion": "Ni 55%, O 32%"}, {"frequency_cm-1": 189, "symmetry": "Bg", "area_percent_of_strongest": null, "kinetic_energy_and_motion": "Ni 79%, O 15%"}, {"frequency_cm-1": 192, "symmetry": "Ag", "area_percent_of_strongest": null, "kinetic_energy_and_motion": "Ni 68%, O 20%"}, {"frequency_cm-1": 243, "symmetry": "Ag", "area_percent_of_strongest": null, "kinetic_energy_and_motion": "O 51%, Si 28%, Ni 21%"}, {"frequency_cm-1": 252, "symmetry": "Bg", "area_percent_of_strongest": null, "kinetic_energy_and_motion": "Ni 68%, O 21%"}, {"frequency_cm-1": 272, "symmetry": "Ag", "area_percent_of_strongest": null, "kinetic_energy_and_motion": "O 59%, Si 23%, Ni 18%"}, {"frequency_cm-1": 279, "symmetry": "Bg", "area_percent_of_strongest": null, "kinetic_energy_and_motion": "O 54%, Ni 42%"}, {"frequency_cm-1": 319, "symmetry": "Bg", "area_percent_of_strongest": null, "kinetic_energy_and_motion": "O 70%, Ni 27%"}, {"frequency_cm-1": 320, "symmetry": "Ag", "area_percent_of_strongest": null, "kinetic_energy_and_motion": "O 90%"}, {"frequency_cm-1": 350, "symmetry": "Bg", "area_percent_of_strongest": null, "kinetic_energy_and_motion": "O 94%"}, {"frequency_cm-1": 352, "symmetry": "Ag", "area_percent_of_strongest": null, "kinetic_energy_and_motion": "O 86%"}, {"frequency_cm-1": 413, "symmetry": "Ag", "area_percent_of_strongest": null, "kinetic_energy_and_motion": "O 82%"}, {"frequency_cm-1": 421, "symmetry": "Bg", "area_percent_of_strongest": null, "kinetic_energy_and_motion": "O 69%, Si 17%"}, {"frequency_cm-1": 447, "symmetry": "Bg", "area_percent_of_strongest": null, "kinetic_energy_and_motion": "O 45%, Si 43%"}, {"frequency_cm-1": 497, "symmetry": "Ag", "area_percent_of_strongest": null, "kinetic_energy_and_motion": "O 78%, Si 21%"}, {"frequency_cm-1": 515, "symmetry": "Bg", "area_percent_of_strongest": null, "kinetic_energy_and_motion": "O 97%"}, {"frequency_cm-1": 541, "symmetry": "Bg", "area_percent_of_strongest": null, "kinetic_energy_and_motion": "O 76%, Si 18%"}, {"frequency_cm-1": 551, "symmetry": "Ag", "area_percent_of_strongest": null, "kinetic_energy_and_motion": "O 68%, Si 30%"}, {"frequency_cm-1": 658, "symmetry": "Ag", "area_percent_of_strongest": null, "kinetic_energy_and_motion": "O 68%, Si 31%"}, {"frequency_cm-1": 736, "symmetry": "Bg", "area_percent_of_strongest": null, "kinetic_energy_and_motion": "Si 86%; stretches Si–O"}, {"frequency_cm-1": 870, "symmetry": "Bg", "area_percent_of_strongest": null, "kinetic_energy_and_motion": "O 79%, Si 20%; stretches Si–O"}, {"frequency_cm-1": 963, "symmetry": "Ag", "area_percent_of_strongest": null, "kinetic_energy_and_motion": "O 62%, Si 38%; stretches Si–O"}, {"frequency_cm-1": 979, "symmetry": "Ag", "area_percent_of_strongest": null, "kinetic_energy_and_motion": "O 76%, Si 24%; stretches Si–O"}, {"frequency_cm-1": 1010, "symmetry": "Bg", "area_percent_of_strongest": null, "kinetic_energy_and_motion": "O 60%, Si 40%; stretches Si–O"}, {"frequency_cm-1": 1022, "symmetry": "Ag", "area_percent_of_strongest": null, "kinetic_energy_and_motion": "O 69%, Si 31%; stretches Si–O"}, {"frequency_cm-1": 1048, "symmetry": "Bg", "area_percent_of_strongest": null, "kinetic_energy_and_motion": "O 88%; stretches Si–O"}], "optical_modes_by_where_symmetry_allows_them": {"Raman": "14Ag + 16Bg", "infrared": "13Au + 14Bu"}, "mean_electronic_permittivity_in_PBEsol": null}, "ground_state": {"method": "r²SCAN+U", "program": "dft", "energy_above_hull_meV_per_atom": 22, "magnetic_order": "antiferromagnetic"}, "notes_on_the_results": {"notes": ["By the unsettled areas, the line of largest area, at 93 cm⁻¹ and of symmetry Ag, has an efficiency of 642 × 10⁻⁹ per cm and steradian, and 30% of the area of all the lines. Together, they have 2147 × 10⁻⁹ per cm and steradian.", "In the vibration at 93 cm⁻¹, with the largest move of an atom taken as 0.1 Å, the first-order changes of length include −0.01 to +0.07 Å for Ni–O (2.02 to 2.39 Å long, and changing most at 2.39).", "For the three strongest lines by the unsettled areas, the sites with at least 15% of the kinetic energy are: O3 (68%) and Si (19%) in the Ag line at 93 cm⁻¹; O1 (39%), Si (30%) and O2 (25%) in the Ag line at 551 cm⁻¹; O1 (59%) and O2 (20%) in the Ag line at 413 cm⁻¹. An element's sites are numbered in the structure's order.", "With a least direct gap of only 0.90 eV in PBEsol, the Raman strengths are rough, and in our test a gap of 1.2 eV gave ZnO the wrong strongest line. They grow fast as a gap narrows, so any error in the gap shows in them, and a laser of 2.33 eV that is near the real gap, or above it, gives other strengths, by resonance.", "A separate calculation of its harmonic spectrum, by frozen waves, found no imaginary mode at its own wavevectors."]}, "run_times": {"this_property": ["r²SCAN+U finite-difference Γ-point phonons with their ground state (40 atoms, 24 k-points, spin-polarised): 67 min on 16 vCPUs (AMD EPYC).", "PBEsol single point (40 atoms, 24 k-points, spin-polarised): 31 s on 4 vCPUs (Intel Xeon).", "PBEsol single point (40 atoms, 96 k-points, spin-polarised): 26 s on 16 vCPUs (Intel Xeon).", "PBEsol DFPT Raman tensors and χ⁽²⁾ with their ground state (40 atoms, 45 k-points, 96-point k-mesh for the field's response in a reduced basis, spin-polarised): 67 min on 32 vCPUs (Intel Xeon).", "PBEsol single point with band energies, 2 runs (40 atoms, 96 k-points, spin-polarised): 39 s (bands at 107 k-points) and 45 s (bands at 31 k-points) on 16 vCPUs.", "Together these used 54 vCPU-hours."]}}